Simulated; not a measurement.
{"formula": "C4H12N4O6", "space_group": "C2/c", "property": "band gap", "method": {"name": "HSE06, without phonons or spin–orbit coupling, but for the values that name the coupling", "program": "dft", "known_error": "In our tests on crystals of molecules or rare-gas atoms, HSE06's gap was 2 to 4.6 eV narrower than our G₀W₀'s and 3.8 narrower than one measured band gap, though 0.3 above one edge of absorption."}, "notes": ["The nitrate ion also absorbs light near 4.1 eV, by an excitation within the ion, which a band gap leaves out (in water at 303 nm: Holliman et al., 2017, Sci. Rep. 7, 11105).", "HSE06's band edges were sought on its k-mesh, at points where the ground state's bands lie at or near their edges, and where its own levels pointed to a narrower gap. So a place that symmetry doesn't fix is usually taken from those bands, and is only rough.", "Coordinates of k are in the reciprocal axes of the conventional cell."], "structure": {"cell": {"a": 14.353, "b": 5.811, "c": 11.765, "beta": 118.67}, "sites": [["C", "8f", 0.1677, 0.1847, 0.3733], ["C", "8f", 0.2413, 0.1636, 0.6103], ["H", "8f", 0.0837, 0.1055, 0.4683], ["H", "8f", 0.0962, 0.2312, 0.2851], ["H", "8f", 0.1222, 0.3841, 0.4833], ["H", "8f", 0.1841, 0.0025, 0.3692], ["H", "8f", 0.2207, 0.1966, 0.6866], ["H", "8f", 0.2399, 0.5181, 0.3895], ["O", "8f", 0.028, 0.0888, 0.6268], ["O", "8f", 0.0462, 0.46, 0.643], ["O", "8f", 0.1115, 0.3084, 0.9575], ["N", "8f", 0.0119, 0.7131, 0.3951], ["N", "8f", 0.1461, 0.2146, 0.4842]], "relaxed_in": "r²SCAN+rVV10", "starting_structure": "a measured one from the Crystallography Open Database"}, "values": {"band_gap_eV": 5.41, "gap_type": "indirect", "valence_top_at": "near k = (0, 0.44, 0)", "conduction_bottom_at": "zone-boundary point k = (1, 0, 0)", "least_direct_gap_eV": 5.49, "least_direct_gap_at": "zone-boundary point k = (1, 0, 0)", "band_gap_with_spin_orbit_eV": 5.41}, "ground_state": {"method": "r²SCAN+rVV10", "program": "dft", "energy_above_hull_meV_per_atom": 434, "band_gap_eV": 3.93, "magnetic_order": "none"}, "notes_on_the_results": {"notes": ["Spin–orbit coupling doesn't change the gap in r²SCAN on this structure, and so is taken not to change HSE06's.", "The remaining notes are on the crystal's structure and ground state.", "Its volume ends 7% smaller than in the measured structure from which it began. The calculation leaves out thermal and zero-point expansion."]}, "run_times": {"this_property": ["HSE06 single point with band energies (52 atoms, 24 k-points, bands at 4 k-points): 43 s on 16 vCPUs (Intel Xeon).", "r²SCAN single point, 2 runs (52 atoms): 8 s (24 k-points) and 21 s (108 k-points) on 16 vCPUs (Intel Xeon).", "r²SCAN single point with band energies, 2 runs (52 atoms, 24 k-points): 14 s (bands at 66 k-points) and 16 s (bands at 22 k-points) on 16 vCPUs.", "r²SCAN+SOC single point with band energies (52 atoms, 24 k-points, with a search for the band edges over many further k-points): 37 s on 16 vCPUs (Intel Xeon).", "Together these used 37 vCPU-minutes.", "Of these, the runs added for a study of the band edges with spin–orbit coupling (methods run: r²SCAN, r²SCAN+SOC) used 26 vCPU-minutes.", "A calculation may also rest on runs that weren't added for it."]}}